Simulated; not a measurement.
{"formula": "TiSi", "space_group": "Pnma", "property": "Seebeck coefficient against doping and temperature", "of": {"carriers": "electrons"}, "method": {"name": "Boltzmann equation at a constant relaxation time, on r²SCAN's bands with spin–orbit coupling", "program": "The DFT code and BoltzTraP2 26.3.1", "known_error": "In our tests on six undoped semimetals at 300 K, it had the wrong sign in four, and missed the measured coefficients by 9 to 177 μV/K. Our only test on a doped crystal whose bands overlap by over 0.1 eV in r²SCAN was Cu₃SbSe₄, which is really a semiconductor, and there it missed measured coefficients by up to 340 μV/K."}, "notes": ["BoltzTraP2 interpolated the bands from 832 k-points that symmetry leaves distinct, and misses further points near the edges by about 12 meV.", "Each mass is that of one parabolic band with as many electrons and the same conductivity or Seebeck coefficient. Those are of the electrons alone, and count the undoped crystal's own among them.", "The values without an axis are for grains of all orientations side by side.", "While one sign of carrier conducts, the coefficient depends on how the relaxation time changes with energy, and not on its length. The second set of values has scattering in proportion to the density of states, which in doped crystals missed measurements by more, nearly always falling short, and sometimes had the wrong sign. Among undoped semimetals it had the measured sign in CoSi, NbP, NbAs and TaAs, but on r²SCAN's bands not in Fe₂VAl.", "Doping only moves the Fermi level in the static crystal's bands, which is crude at 10²¹ per cm³. Phonon drag and polarons are left out, and whether the crystal can be so doped or so heated isn't calculated."], "caution": "Some of these results are doubtful; see the notes after them.", "structure": {"cell": {"a": 6.513, "b": 3.628, "c": 4.99}, "sites": [["Ti", "4c", 0.1759, 0.25, 0.1282], ["Si", "4c", 0.044, 0.25, 0.6449]], "relaxed_in": "r²SCAN", "starting_structure": "a calculated one from the Materials Project"}, "values": {"seebeck_coefficient_microvolt_per_K": null}, "ground_state": {"method": "r²SCAN", "program": "dft", "energy_above_hull_meV_per_atom": 0, "magnetic_order": "none"}, "notes_on_the_results": {"notes": ["The interpolation misses further points near the edges by about 12 meV, which is more than our check allows. So the figures are only a guide, and aren't counted as this crystal's values.", "The undoped crystal's own electrons and holes change the coefficient by 10 μV/K or more up to 10²¹ per cm³ at 300 K, up to 10²¹ at 600 K and up to 10²¹ at 900 K, and the second set's often at heavier doping and lower temperature too. Those values hang on the overlap, and on giving electrons and holes the same relaxation time. HSE06 gives these bands no gap.", "The bands have an overlap of 0.38 eV, against an overlap of 0.44 eV without spin–orbit coupling. A narrow gap or an overlap can change much with the method, and these results with it.", "Within 0.3 eV of their bottom, the conduction bands have minima at a point near k = (0.02, 0.45, 0.42) (4 valleys), at a point near k = (0.25, 0.06, 0.22) (8 valleys, 0.03 eV higher), at a point near k = (0, 0, 0.29) (2 valleys, 0.05 eV higher), at a point near k = (0.2, 0.11, 0) (4 valleys, 0.13 eV higher) and further off at other points. Here k is in the reciprocal axes of the conventional cell. Valleys with a barrier of under 15 meV between them count as one.", "If the real crystal has a gap, even HSE06 may leave it too narrow or closed, since the structure was relaxed without one, which can move the bonds that set it.", "The undoped values hang on the overlap, and the coefficient above all on the assumption that electrons and holes have the same relaxation time.", "The highest power factor is sought among the dopings of 10¹⁷ to 10²¹ per cm³ that give the coefficient the carriers' own sign, and leave the Fermi level within 0.5 eV of the overlap. At 300, 600 and 900 K it is still rising at one of those limits. At 300, 600 and 900 K its coefficient is under 100 μV/K in size, so the carriers' own conduction of heat would leave a poor thermoelectric."]}, "run_times": {"this_property": ["r²SCAN+SOC single point with band energies, 4 runs (8 atoms, 450 k-points): from 42 s (bands at 69 k-points) to 97 s (bands at 283 k-points) on 16 vCPUs (AMD EPYC), summing to 4.3 min.", "BoltzTraP2, band interpolation and Boltzmann transport (8 atoms, 11 bands, 832 irreducible k-points): 50 s on 4 vCPUs (AMD EPYC).", "BoltzTraP2, band interpolation and search for valleys (8 atoms, 11 bands, 832 irreducible k-points): 41 s on 4 vCPUs (AMD EPYC).", "Together these used 75 vCPU-minutes."]}}